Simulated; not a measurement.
{"material": "Hf0.5Zr0.5O2 with Pr on 12.5% of the cation sites and compensating vacancies on 3.12% of the O sites, stress-free", "series": ["Hf0.5Zr0.5O2 with 4 X on cation sites and 2 anion vacancies, in a cell of 32 formula units, stress-free: the element X changes", "Hf0.5Zr0.5O2 with 2n Pr on cation sites and n anion vacancies, in a cell of 32 formula units, stress-free: the number n changes", "Fluorite oxides with 4 Pr on cation sites and 2 anion vacancies, in a cell of 32 formula units, stress-free: the host changes"], "method": "Plane-wave PAW DFT in our DFT code, with static nuclei, in a neutral periodic cell of 32 formula units, Hf14Zr14Pr4O62. Structures were searched with the learned potential PET-MAD, which also proposed the steps, and relaxed on r²SCAN+rVV10's forces at the k-point (¼, ¼, ¼). Values in r²SCAN, PBEsol and LDA are each relaxed again in that functional, on its own lattice, and HSE06's are single points on the r²SCAN+rVV10 structures. Energies, gaps and charges are taken on four k-points that include Γ, after a search for lower electronic states, which also tries spin in the main method, and in the others if the gap is narrow. A gap is between the last filled and the first empty level there, a defect's included. The smooth cutoff is centred at 570 eV, or 510 eV in HSE06. The cell's edges are free and its angles held, but for the monoclinic phase's own. The polar phase's long axis is a, its polar and spacer layers alternate along b, and its polar axis is c. Space groups are those of the pure oxides. Each phase was tested for a plateau by relaxing its atoms further, towards 0.001 eV/Å, and then its cell if they moved, and any fall of over 0.5 meV per formula unit was kept. The cations are in one fixed quasi-random arrangement. The 4f shell of Pr is held in the core. Coordinations are Hoppe's effective ones, with their weighted bond lengths. PET-MAD tried each compensating vacancy or guest anion on each site in turn, separately in each stress-free phase. With several such vacancies that reaches only a few of their arrangements, so a phase's lowest one may lie several to tens of meV per formula unit under the one that is given. The search for the tetragonal phase leans against forms in which Hf and Zr lose their eighth bond, and of two searches for a sevenfold phase, one that keeps it whole is preferred to one that half collapses. Two cells' levels are lined up by the mean electrostatic potential at their O atoms. There is no vibrational, surface or interface energy.", "known_errors": ["The checks against measurements give mean differences, for r²SCAN+rVV10 unless another method is named. Our marks were set beforehand. A value's is in brackets, and changes between compositions or stresses have to be within 50% of their size, with 80% going the right way.", "The polar phase's lattice constants, against measured ones of HfO2 with Ce, Y or Zr and of ZrO2: 0.6% off on 16 values (mark 1%). This met our marks.", "The HSE06 gap, against a film of Hf0.5Zr0.5O2: 6% too high on 1 value (mark 10%). This met our marks.", "The tetragonal phase's energy over the monoclinic's at 0 K, against the heats of that change in hot HfO2 and ZrO2: 28% too high on 2 values (mark 30%); the change is 98% off. This missed our marks.", "Whether the dopants with which one lab found a high remanent polarisation (Y, La, Sr, Ba, Nd, Sm and Er) favour polar over monoclinic HfO2, at 6.25%, more than those with a low one (Al, Ga, In, Mg, Co and Ni): 42 of 42 pairs go the right way. This met our marks. The order within either group wasn't tested.", "Which way HfO2's phases move with more Y, Sr, Ba, Mg or Ce, against experiment: 5 of 6 go the right way. This met our marks. The wrong one is Mg's.", "Other dopants weren't checked, nor the effects of vacancies or strain.", "VASP's r²SCAN+rVV10 differs by 6% on 23 energies (of 36 meV per formula unit on average).", "In undoped crystals, on 33 energies (of 47 meV per formula unit on average), the differences from the RPA are 6% for r²SCAN+rVV10, 33% for r²SCAN, 13% for PBEsol, 35% for LDA and 50% for HSE06.", "A doped cell's stress-free phases are searched twice, the second time harder. So a lower form may remain.", "Another quasi-random arrangement of the dopants changed 84 energies between phases by 24% on average, and 28 meV per formula unit at most."], "energy_over_the_polar_phase_meV_per_formula_unit": {"monoclinic (P2₁/c)": {"r²SCAN+rVV10": -6.6, "r²SCAN": -20.6, "PBEsol": -20.6, "LDA": -7.4, "HSE06": -30.2, "methods_agree_on_the_sign": "yes"}, "antipolar orthorhombic (Pbca)": {"r²SCAN+rVV10": -1.6, "r²SCAN": 0.7, "PBEsol": 0.2, "LDA": -3.3, "HSE06": 2.1, "methods_agree_on_the_sign": "no"}, "tetragonal (P4₂/nmc)": {"r²SCAN+rVV10": -19.6, "r²SCAN": -12.4, "PBEsol": -20.1, "LDA": -36.8, "HSE06": -14.8, "methods_agree_on_the_sign": "yes"}}, "lowest_of_these": {"r²SCAN+rVV10": "tetragonal", "r²SCAN": "monoclinic", "PBEsol": "monoclinic or tetragonal (within 2 meV)", "LDA": "tetragonal", "HSE06": "monoclinic"}, "r²SCAN+rVV10_over_the_polar_phase_in_two_other_quasi_random_arrangements_searched_once_meV_per_formula_unit": [{"monoclinic": 15.6, "antipolar": -0.6, "tetragonal": -40.5}, {"monoclinic": 0.1, "antipolar": -2.4, "tetragonal": -21.1}], "changes": {"from": "Hf0.5Zr0.5O2, stress-free", "the monoclinic (P2₁/c) phase's energy over the polar phase's, in meV per formula unit": {"r²SCAN+rVV10": 32.3, "r²SCAN": 35.1, "PBEsol": 35.8, "LDA": 36.8, "HSE06": 35.4, "methods_agree_on_the_sign": "yes"}, "the antipolar orthorhombic (Pbca) phase's energy over the polar phase's, in meV per formula unit": {"r²SCAN+rVV10": 15.2, "r²SCAN": 13.7, "PBEsol": 14.2, "LDA": 12.6, "HSE06": 12.6, "methods_agree_on_the_sign": "yes"}, "the tetragonal (P4₂/nmc) phase's energy over the polar phase's, in meV per formula unit": {"r²SCAN+rVV10": -73.5, "r²SCAN": -68.8, "PBEsol": -70.6, "LDA": -76.0, "HSE06": -69.0, "methods_agree_on_the_sign": "yes"}, "the polar phase's gap, in eV": {"r²SCAN+rVV10": -0.49, "r²SCAN": -0.45, "PBEsol": -0.36, "LDA": -0.41, "HSE06": -0.51, "methods_agree_on_the_sign": "yes"}, "the polar phase's last filled and first empty levels, in eV": {"HSE06": [-0.02, -0.53]}}, "phases": {"polar orthorhombic (Pca2₁)": {"search": "PET-MAD relaxed 275 starts, of which 184 kept this phase, and r²SCAN+rVV10 refined 18.", "r²SCAN+rVV10": {"a_b_c_A": [5.29, 5.103, 5.158], "volume_per_cation_site_A3": 34.81, "by_element": {"Pr": {"coordination": 6.8, "bond_A": 2.379, "bader_charge_e": 2.22}, "Hf": {"coordination": 6.5, "bond_A": 2.124, "bader_charge_e": 2.72}, "Zr": {"coordination": 6.5, "bond_A": 2.144, "bader_charge_e": 2.68}, "O": {"coordination": 3.3, "bond_A": 2.147, "bader_charge_e": -1.36}}, "mean_anion_shifts_from_fluorite_A": {"tetragonal_along_a": 0.314, "polar_along_c": 0.244, "antipolar_along_c": 0.239}, "rms_shift_from_the_pure_phase_A": 0.21}, "r²SCAN": {"a_b_c_A": [5.309, 5.115, 5.172]}, "PBEsol": {"a_b_c_A": [5.279, 5.096, 5.15]}, "LDA": {"a_b_c_A": [5.226, 5.06, 5.109]}, "gap_eV": {"r²SCAN+rVV10": 4.09, "r²SCAN": 4.13, "PBEsol": 3.67, "LDA": 3.64, "HSE06": 5.21}, "lowest_sites_found": [{"what": "anion vacancy", "bonded_sites": ["Hf", "Pr", "Zr"], "nearest_dopant_A": 2.1, "nearest_vacancy_A": 5.8}, {"what": "anion vacancy", "bonded_sites": ["Hf", "Hf", "Zr"], "nearest_dopant_A": 3.5, "nearest_vacancy_A": 5.8}]}, "monoclinic (P2₁/c)": {"search": "PET-MAD relaxed 219 starts, of which 194 kept this phase, and r²SCAN+rVV10 refined 11.", "r²SCAN+rVV10": {"a_b_c_A": [5.326, 5.181, 5.249], "angles_deg": [90.0, 90.0, 98.5], "volume_per_cation_site_A3": 35.82, "by_element": {"Pr": {"coordination": 6.7, "bond_A": 2.369, "bader_charge_e": 2.22}, "Hf": {"coordination": 6.5, "bond_A": 2.122, "bader_charge_e": 2.71}, "Zr": {"coordination": 6.5, "bond_A": 2.14, "bader_charge_e": 2.67}, "O": {"coordination": 3.3, "bond_A": 2.144, "bader_charge_e": -1.36}}}, "r²SCAN": {"a_b_c_A": [5.356, 5.202, 5.254], "angles_deg": [90.0, 90.0, 98.7]}, "PBEsol": {"a_b_c_A": [5.327, 5.181, 5.239], "angles_deg": [90.0, 90.0, 98.9]}, "LDA": {"a_b_c_A": [5.271, 5.137, 5.202], "angles_deg": [90.0, 90.0, 98.8]}, "gap_eV": {"r²SCAN+rVV10": 4.11, "r²SCAN": 4.14, "PBEsol": 3.64, "LDA": 3.61, "HSE06": 5.19}, "last_filled_and_first_empty_levels'_shifts_from_the_polar_phase_eV": {"HSE06": [0.0, -0.03]}, "lowest_sites_found": [{"what": "anion vacancy", "bonded_sites": ["Hf", "Pr", "Zr"], "nearest_dopant_A": 2.1, "nearest_vacancy_A": 5.5}, {"what": "anion vacancy", "bonded_sites": ["Hf", "Hf", "Zr"], "nearest_dopant_A": 3.6, "nearest_vacancy_A": 5.5}]}, "antipolar orthorhombic (Pbca)": {"search": "PET-MAD relaxed 171 starts, of which 171 kept this phase, and r²SCAN+rVV10 refined 15.", "r²SCAN+rVV10": {"a_b_c_A": [5.286, 5.091, 5.154], "volume_per_cation_site_A3": 34.67, "by_element": {"Pr": {"coordination": 6.8, "bond_A": 2.378, "bader_charge_e": 2.22}, "Hf": {"coordination": 6.6, "bond_A": 2.127, "bader_charge_e": 2.72}, "Zr": {"coordination": 6.6, "bond_A": 2.145, "bader_charge_e": 2.68}, "O": {"coordination": 3.3, "bond_A": 2.148, "bader_charge_e": -1.36}}}, "r²SCAN": {"a_b_c_A": [5.297, 5.106, 5.168]}, "PBEsol": {"a_b_c_A": [5.274, 5.086, 5.146]}, "LDA": {"a_b_c_A": [5.198, 5.061, 5.107]}, "gap_eV": {"r²SCAN+rVV10": 4.13, "r²SCAN": 4.17, "PBEsol": 3.68, "LDA": 3.75, "HSE06": 5.23}, "last_filled_and_first_empty_levels'_shifts_from_the_polar_phase_eV": {"HSE06": [-0.02, -0.01]}, "lowest_sites_found": [{"what": "anion vacancy", "bonded_sites": ["Hf", "Pr", "Zr"], "nearest_dopant_A": 2.0, "nearest_vacancy_A": 5.3}, {"what": "anion vacancy", "bonded_sites": ["Hf", "Hf", "Zr"], "nearest_dopant_A": 3.6, "nearest_vacancy_A": 5.3}]}, "tetragonal (P4₂/nmc)": {"search": "PET-MAD relaxed 243 starts, of which 186 kept this phase, and r²SCAN+rVV10 refined 18.", "r²SCAN+rVV10": {"a_b_c_A": [5.181, 5.14, 5.137], "volume_per_cation_site_A3": 34.2, "by_element": {"Pr": {"coordination": 7.7, "bond_A": 2.411, "bader_charge_e": 2.23}, "Hf": {"coordination": 6.6, "bond_A": 2.137, "bader_charge_e": 2.73}, "Zr": {"coordination": 6.9, "bond_A": 2.163, "bader_charge_e": 2.69}, "O": {"coordination": 3.4, "bond_A": 2.169, "bader_charge_e": -1.37}}, "rms_shift_from_the_pure_phase_A": 0.27, "share_of_Hf_and_Zr_with_eight_bonds_of_those_that_vacancies_allow": 0.76}, "r²SCAN": {"a_b_c_A": [5.203, 5.161, 5.147]}, "PBEsol": {"a_b_c_A": [5.165, 5.13, 5.127]}, "LDA": {"a_b_c_A": [5.115, 5.089, 5.085]}, "gap_eV": {"r²SCAN+rVV10": 4.42, "r²SCAN": 4.47, "PBEsol": 3.93, "LDA": 3.93, "HSE06": 5.56}, "last_filled_and_first_empty_levels'_shifts_from_the_polar_phase_eV": {"HSE06": [-0.02, 0.33]}, "lowest_sites_found": [{"what": "anion vacancy", "bonded_sites": ["Hf", "Hf", "Zr", "Zr"], "nearest_dopant_A": 4.0, "nearest_vacancy_A": 6.1}, {"what": "anion vacancy", "bonded_sites": ["Hf", "Zr", "Zr", "Zr"], "nearest_dopant_A": 4.0, "nearest_vacancy_A": 6.1}]}, "non-polar orthorhombic (Pbcn)": {"search": "PET-MAD relaxed 411 starts, of which 59 kept this phase, and r²SCAN+rVV10 refined 8.", "not_found": "In r²SCAN+rVV10 it relaxed to a structure nearer to the polar phase. It ended 0.21 Å rms from the pure polar phase, with 1 atom over 0.7 Å from its sites, and 22% of the way to the tetragonal phase. That end lies at +9.7 meV per formula unit from the polar phase."}}, "r²SCAN+rVV10_structure_of_the_polar_phase": {"cell_A": [[10.581, 0.0, 0.0], [0.0, 10.206, 0.0], [0.0, 0.0, 10.316]], "fractional_positions": {"Pr": "0.0123 0.0001 0.0000; 0.2399 0.5112 0.2640; 0.4960 0.5054 0.5034; 0.4899 0.7510 0.7547", "Hf": "0.0155 0.0103 0.4934; 0.9811 0.2427 0.7508; 0.0091 0.5066 0.5070; 0.9822 0.7410 0.2497; 0.2632 0.2421 0.4996; 0.2386 0.7494 0.5152; 0.5036 0.2314 0.2523; 0.4886 0.2458 0.7586; 0.5182 0.5048 0.9950; 0.4924 0.7406 0.2332; 0.7396 0.0118 0.7497; 0.7675 0.2437 0.0021; 0.7718 0.2454 0.4974; 0.7678 0.7332 0.9938", "Zr": "0.9834 0.2455 0.2486; 0.0159 0.5076 0.0002; 0.9794 0.7384 0.7463; 0.2359 0.0097 0.2521; 0.2370 0.0094 0.7358; 0.2606 0.2296 0.9812; 0.2315 0.5094 0.7518; 0.2657 0.7389 0.0017; 0.5211 0.0086 0.0017; 0.5225 0.0262 0.5144; 0.7413 0.0039 0.2514; 0.7316 0.5089 0.2502; 0.7358 0.5070 0.7491; 0.7608 0.7405 0.4958", "O": "0.1466 0.1527 0.1265; 0.1185 0.1517 0.3740; 0.1334 0.1420 0.6178; 0.1257 0.1480 0.8598; 0.0672 0.4055 0.1764; 0.1752 0.4132 0.4598; 0.0633 0.4089 0.6902; 0.1866 0.4063 0.9403; 0.1263 0.6571 0.1237; 0.1022 0.6469 0.3848; 0.1207 0.6399 0.6296; 0.1141 0.6371 0.8751; 0.0731 0.9078 0.1961; 0.1801 0.9153 0.4233; 0.0781 0.8963 0.6575; 0.1950 0.8908 0.8951; 0.3891 0.1368 0.1241; 0.3775 0.0910 0.3790; 0.3885 0.1314 0.6241; 0.3701 0.0968 0.8695; 0.3890 0.3443 0.3679; 0.3257 0.3532 0.6663; 0.4275 0.3383 0.9297; 0.3935 0.6078 0.1250; 0.3670 0.6813 0.3828; 0.3524 0.6206 0.6319; 0.3631 0.5989 0.8854; 0.3240 0.8515 0.1792; 0.3407 0.8818 0.6224; 0.4355 0.8406 0.9563; 0.6426 0.1385 0.1266; 0.6237 0.1443 0.3787; 0.6377 0.1586 0.6240; 0.6168 0.1442 0.8769; 0.5553 0.4022 0.1700; 0.6765 0.3955 0.4144; 0.5688 0.4112 0.6989; 0.6822 0.4029 0.9319; 0.6346 0.6403 0.1217; 0.6156 0.6501 0.3642; 0.6422 0.6404 0.6216; 0.6277 0.6336 0.8816; 0.5710 0.9136 0.1809; 0.6582 0.9012 0.4261; 0.5760 0.9362 0.6782; 0.6813 0.9043 0.9217; 0.8802 0.1161 0.1347; 0.8669 0.1064 0.3795; 0.8884 0.1050 0.6253; 0.8589 0.1172 0.8706; 0.8158 0.3475 0.1751; 0.9310 0.3440 0.4253; 0.8211 0.3433 0.6703; 0.9354 0.3373 0.9294; 0.8826 0.6086 0.1238; 0.8611 0.6056 0.3742; 0.8804 0.6075 0.6239; 0.8683 0.5947 0.8740; 0.8227 0.8461 0.1649; 0.9206 0.8493 0.4190; 0.8179 0.8461 0.6712; 0.9220 0.8254 0.9123"}}, "notes_on_the_results": {"doubts": ["Of the Hf and Zr that could have eight bonds in the tetragonal cell, fewer keep them in r²SCAN (48%) than in r²SCAN+rVV10 (76%). So that cell has distorted there, and part of the difference between the functionals is one of structure."]}, "run_times": ["one phase's search with PET-MAD, and its r²SCAN+rVV10 relaxations in our DFT code, 20 runs (94 atoms): 873 to 8,583 s each on 8 vCPUs (AMD EPYC, AMD EPYC 9755, Intel Xeon).", "tighter r²SCAN+rVV10 relaxations of the phases in our DFT code, 12 runs (94 atoms): 74 to 122 s each on 8 vCPUs (AMD EPYC 9755).", "r²SCAN+rVV10 single points in our DFT code, with a search for lower electronic states and Bader charges (94 atoms): 1,729 s on 8 vCPUs (AMD EPYC 9755).", "the phases, bands and saddle relaxed again in r²SCAN, in our DFT code, with steps from PET-MAD (94 atoms): 997 s on 8 vCPUs (AMD EPYC 9755).", "tighter r²SCAN relaxations of the phases in our DFT code (94 atoms): 451 s on 8 vCPUs (AMD EPYC 9755).", "r²SCAN single points in our DFT code, with a search for lower electronic states (94 atoms): 712 s on 8 vCPUs (AMD EPYC 9755).", "the phases, bands and saddle relaxed again in PBEsol, in our DFT code, with steps from PET-MAD (94 atoms): 826 s on 8 vCPUs (AMD EPYC 9755).", "tighter PBEsol relaxations of the phases in our DFT code (94 atoms): 254 s on 8 vCPUs (AMD EPYC 9755).", "PBEsol single points in our DFT code, with a search for lower electronic states (94 atoms): 506 s on 8 vCPUs (AMD EPYC 9755).", "the phases, bands and saddle relaxed again in LDA, in our DFT code, with steps from PET-MAD (94 atoms): 910 s on 8 vCPUs (AMD EPYC 9755).", "tighter LDA relaxations of the phases in our DFT code (94 atoms): 172 s on 8 vCPUs (AMD EPYC 9755).", "LDA single points in our DFT code, with a search for lower electronic states (94 atoms): 411 s on 8 vCPUs (AMD EPYC 9755).", "HSE06 single points in our DFT code, with a search for lower electronic states (94 atoms): 54 s on one H100.", "r²SCAN+rVV10 single points in our DFT code, with a search for lower electronic states, 2 runs (94 atoms): 273 to 331 s each on 8 vCPUs (AMD EPYC 9755)."]}